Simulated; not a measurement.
{"formula": "SrH2", "space_group": "P6_3/mmc", "property": "spin–orbit splittings at the band edges", "method": {"name": "r²SCAN with spin–orbit coupling", "program": "dft", "known_error": "In our tests on 11 semiconductors with no atom heavier than tellurium, r²SCAN's split-off energies were typically 5% under the measured ones (in Carrier and Wei, arXiv:cond-mat/0403409), while its gaps are usually too narrow, and its spin splittings have had only one test against measurement (Sakano et al., arXiv:1205.3005)."}, "notes": ["The bands, and so the gap, were made self-consistent with spin–orbit coupling, with no atom moved.", "The crystal has an inversion, which with time reversal keeps every level twofold, so no band's spins are split.", "The remaining notes are on the crystal's structure and ground state.", "A real form can lie above another if it is made at high pressure or temperature. DFT can also misrank two forms, as r²SCAN puts rutile above anatase, and hcp Co above bcc.", "The gap in r²SCAN is typically 20 to 30% too narrow, by our tests."], "structure": {"cell": {"a": 4.107, "c": 5.698}, "sites": [["Sr", "2c", "1/3", "2/3", 0.25], ["H", "2a", 0, 0, 0], ["H", "2d", "1/3", "2/3", 0.75]], "relaxed_in": "r²SCAN", "starting_structure": "a calculated one from the Materials Project"}, "values": {"r²SCAN_gap_without_the_coupling_eV": 1.82, "r²SCAN_gap_with_the_coupling_eV": 1.81, "valence_top_at": "Γ", "conduction_bottom_at": "H", "valence_spin_splitting_meV": 0, "valence_spin_splitting_coefficient_α_eV_Å": 0, "conduction_spin_splitting_meV": 0, "conduction_spin_splitting_coefficient_α_eV_Å": 0}, "ground_state": {"method": "r²SCAN", "program": "dft", "energy_above_hull_meV_per_atom": 45, "magnetic_order": "none"}, "notes_on_the_results": {"notes": ["Without the coupling, neither edge is a threefold level that lies clear of the other bands, so no split-off energy is given.", "The remaining notes are on the crystal's structure and ground state.", "The crystal lies 45 meV per atom above another structure of this formula, a measured one (COD 4030810) in space group Pnma."]}, "run_times": {"this_property": ["r²SCAN+SOC single point with band energies (6 atoms, 144 k-points, with a search for the band edges over many further k-points): 5 s on 16 vCPUs (AMD EPYC)."]}}